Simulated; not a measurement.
{"formula": "Bi6SiTe10", "space_group": "R-3m", "property": "point defect", "of": {"defect": "Bi vacancy", "site": ["Bi", "6c", 0, 0, 0.2984]}, "method": {"name": "r²SCAN+rVV10 supercell at one k-point, searched from several starting structures in PBEsol, corrected for its size, and set against HSE06's band edges", "program": "VASP 6.6.1, with our DFT code for the band edges and the permittivity, and pydefect 0.10.1 for the correction"}, "notes": ["The remaining notes are on the crystal's structure and ground state.", "Without spin–orbit coupling, the gap in r²SCAN+rVV10 of a compound of Pb, Bi or Po can be far wider than the real one, as it is in PbTe and Bi₂Te₃.", "With spin–orbit coupling a gap in r²SCAN+rVV10 is usually too narrow, so it needn't be nearer the real one than the gap without."], "caution": "Some of these results are doubtful; see the notes after them.", "values": {"host_band_gap_eV": 0.91, "stable_charges": null, "transition_levels": [{"charges": "0/-1", "above_valence_band_eV": null, "below_conduction_band_eV": null}], "formation_energy_with_fermi_level_at_valence_band_top_eV": {"0": null, "-1": 1.58}, "formation_energy_with_fermi_level_in_mid_gap_eV": 1.13, "growth_for_these_energies": {"favours_the_defect": "most", "chemical_potentials_from_elements_at_0_K_eV": {"Bi": -0.23}, "in_equilibrium_with": ["the phases into which the crystal would decompose, in its place", "elemental Si", "solid Bi₂Te₃ from the Materials Project", "solid BiSiTe₃ from OQMD"]}}, "structure": {"cell": {"a": 4.353, "c": 104.715}, "sites": [["Bi", "6c", 0, 0, 0.2368], ["Bi", "6c", 0, 0, 0.2984], ["Bi", "6c", 0, 0, 0.4692], ["Si", "3a", 0, 0, 0], ["Te", "6c", 0, 0, 0.0515], ["Te", "6c", 0, 0, 0.1162], ["Te", "6c", 0, 0, 0.181], ["Te", "6c", 0, 0, 0.3482], ["Te", "6c", 0, 0, 0.4133]], "relaxed_in": "r²SCAN+rVV10", "starting_structure": "a guess, made by putting other elements into another crystal's structure, and relaxing or resizing it with learned potentials"}, "ground_state": {"method": "r²SCAN+rVV10", "program": "our DFT code", "energy_above_hull_meV_per_atom": 53, "magnetic_order": "none"}, "notes_on_the_results": {"notes": ["By its imaginary polar vibration the perfect crystal would distort at 0 K, and these numbers are for the undistorted form.", "Charges from +3 to −1 were calculated, in a supercell of 68 atoms whose images lie 8.7 Å apart. There, at one mean-value k-point, away from Γ, VASP relaxed 21 defect structures with PBEsol, and then, with r²SCAN+rVV10, the best at each charge that the defect held. A relaxation stops, often at its first step in the second functional, once it is predicted to gain under 4 meV more in the first or 8 meV in the second, and that gain is counted. One that runs out of steps may have up to 50 meV left. The size correction (after Kumagai and Oba) uses a static permittivity taken as 27 to over 200 by axis. In our DFT code's perturbation theory with r²SCAN a polar vibration is imaginary, at 36i cm⁻¹, so the crystal has no static permittivity of its own, and that vibration is taken as real and very soft. Of three sites it is on the one that is lowest at a charge of +1, by 0.57 and 0.76 eV in PBEsol. Its other charges were started only there, and on another site its levels may differ.", "Aligned by the mean electrostatic potential, HSE06's valence-band top lies 0.15 eV below r²SCAN+rVV10's, and its conduction-band bottom 0.03 eV above r²SCAN+rVV10's, whose gap is 0.73 eV with the supercell's settings. Spin–orbit coupling is left out, and may narrow that gap by up to about 1 eV. Unless it is said below, a deep level stays put while those edges move, so its depth changes by that edge's shift.", "The level (0/−1) isn't settled: at a charge of 0, the search for a trapped hole found only one that has at most a quarter of its orbital on any one atom, and whose depth this method can't give. Whatever that state's energy, the charges +1 and −1 cross 0.33 eV above the valence-band top and 0.58 eV below the conduction-band bottom, so the acceptor level is at least that deep.", "At a charge of +1, one Te atom nearby moves 2.6 Å, into the empty site, and then has 4 Te at 2.90 to 3.20 Å. At a charge of −1, one Te atom nearby moves 1.4 Å towards the site, and then has 1 Te at 2.75 Å and 1 Bi at 3.11 Å.", "These energies put the crystal 53 meV per atom above its competing phases of other formulas, so it is taken as level with them, which narrows the chemical potentials' range or fixes them.", "At a charge of +3 at least one starting structure didn't settle, or rearranged the whole cell, and is left out.", "These further numbers aren't settled. A state at a charge of 0 isn't counted, since a carrier might trap itself more deeply. A state at a charge of +3 isn't counted, since some of the charge is in a band. If they are counted, then by r²SCAN+rVV10's own states, at +3, +2, +1, 0 and −1, the metastable (0/−1) lies 0.16 eV above the valence-band top, and (+3/−1) lies 0.34 eV above the valence-band top. A carrier in a wide orbital is counted from its band edge there, and moves with it from r²SCAN to HSE06. The energy of a hole in a wide orbital depends on the cell. At its one k-point, the perfect crystal's highest filled level lies 0.17 eV below the valence-band top. At a charge of 0 the search for a trapped hole found one that is bound by 0.06 eV, but only 19% of it lies on its leading atom. The distortion that traps the hole costs 0.18 eV, so that its light would peak at 0.67 eV.", "Whether a charge more positive than 0 is stable isn't known, since that turns on an energy that this method can't give.", "These numbers aren't settled, and are only for information. The charges that came out stable are +1 and −1. With the Fermi level at the valence-band top, the formation energy came out at 0.93 eV at a charge of +1 and 1.58 eV or less at 0. A bound isn't a run's energy, but that of the next charge with a weakly bound carrier added. Counted from the valence-band top, the runs put the level (+1/−1) at 0.33 eV.", "No growth is in equilibrium with so unstable a crystal. Its own atoms' chemical potentials are on average 0.05 eV higher than those that are used, and one element's may be many times that, which would shift the formation energies, but not the levels.", "At a charge of +1 it has in effect become Te on Bi's site beside a vacancy of Te. No barrier to that change was calculated, so a plain vacancy may persist, with other levels. Only the nearest neighbours are listed, so longer bonds may be left out.", "The remaining notes are on the crystal's structure and ground state.", "Spin–orbit coupling takes the ground state's density of states at the Fermi level from 0.00 to 0.02 per eV per atom."], "on_the_method": {"known_error": "This sort of defect wasn't checked systematically, but donors' levels deeper than 0.1 eV were 0.4 eV from measured ones on average, and anion vacancies' 0.6 eV; formation energies were 0.5 eV off for Schottky and Frenkel pairs, nearly all in halides, and a like calculation of neutral oxygen vacancies was 0.8 eV off."}}, "run_times": {"this_property": ["Our DFT code, r²SCAN single point, 2 runs (17 atoms): 22 s (49 k-points) and 29 s (100 k-points) on 4 vCPUs (AMD EPYC).", "Our DFT code, r²SCAN single point with band energies (17 atoms, 49 k-points, bands at 35 k-points): 15 s on 16 vCPUs (AMD EPYC).", "Our DFT code, r²SCAN single point with band energies (17 atoms, 49 k-points, bands at 3 k-points): 21 s on 4 vCPUs (AMD EPYC).", "Our DFT code, HSE06 single point with band energies (17 atoms, 49 k-points, bands at 5 k-points): 4.1 min on 32 vCPUs (AMD EPYC).", "Our DFT code, r²SCAN single point with band energies (17 atoms, 49 k-points, bands at 4 k-points): 20 s on 4 vCPUs (AMD EPYC).", "Our DFT code, r²SCAN DFPT Γ-point phonons, permittivity and Born charges with their ground state (17 atoms, 100 k-points, 675-point k-mesh for the density and further k-points of its own for the field's response): 7.9 min on 16 vCPUs (AMD EPYC).", "Our DFT code, r²SCAN DFPT Γ-point phonons with their ground state (17 atoms, 361 k-points): 9.5 min on 16 vCPUs (AMD EPYC).", "pydefect, finite-size charge corrections, 53 runs: 2 to 7 s each on 4 vCPUs, summing to 3.6 min.", "Its runs, timed or not, include those on the perfect crystal, and any on an element, but not those behind its hull of competing phases."]}}